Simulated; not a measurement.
{"material": "amorphous Si₇₅Y₂₅ oxynitride with 15% N", "family": "silicate, aluminate and oxynitride glasses", "design": {"Al": 0, "Mg": 0, "Sr": 0, "La": 0, "Y": 25, "Sc": 0, "Ta": 0, "Ti": 0, "nitrogen": 15}, "nominal_atomic_percent": {"Si": 27.33, "Y": 9.11, "O": 54.02, "N": 9.53}, "method": "A learned potential (a NEP fitted to r²SCAN) cooled 16 melts of about 399 atoms from 4045 K at 7 K/ps in LAMMPS. Anions were kept from pairing in the melts, and any percentage of N in the name is of the anions. The densities and neighbours are the potential's, at 300 K, over the 16 that stayed amorphous. The mean coordination counts the anions around a cation, which lie within 2.1 Å of Si and 3 Å of Y, or 0.1 Å more for nitrogen. The neighbours are counted in the same way. The rest are means over small cells, which the potential quenched faster. r²SCAN in the DFT code relaxed the atoms without spin, in a cell whose volume the potential had set, and HSE06 was run on the result. A gap lies between a cell's highest filled and lowest empty levels at Γ, so tail and defect states count. The formation energy is from the elements' crystals and O₂ and N₂ molecules, with no correction. The quench is many orders of magnitude faster than any real melt's, and the glass has no hydrogen or pores, so a deposited film may be denser or lighter. This composition may crystallise, unmix or lose nitrogen when it is really melted.", "check_against_measurements": {"summary": "This method's density was compared with 56 measurements on bulk silicate, aluminate and oxynitride glasses, of which 23 were new after the potential's last refit. It was 4% low on average and 11% low at worst, in the only glass with Ta, and a change between two glasses was off by 3.7% (root mean square). Only one glass had Ti, and every one with nitrogen also had Mg, Sr, Sc, Y or La. The number density is the same quantity over the known mean mass, so it has the same errors. No deposited film was compared, and nor was any gap, formation energy or coordination number.", "properties": {"density": {"bar": "met", "least_change_taken_as_resolved": "8%"}, "number density": {"bar": "met", "least_change_taken_as_resolved": "8%"}}}, "density_g_per_cm3": {"mean": 3.136, "standard_error": 0.012}, "atoms_per_nm3": {"mean": 73.358, "standard_error": 0.263}, "mean_coordination": {"mean": 4.588, "standard_error": 0.007}, "formation_energy_ev_per_atom": {"mean": -2.798, "standard_error": 0.013}, "r2scan_gap_ev": {"mean": 3.945, "standard_error": 0.12}, "hse06_gap_ev": {"mean": 4.884, "standard_error": 0.121}, "each_glass_density_g_per_cm3": [3.235, 3.091, 3.154, 3.017, 3.12, 3.184, 3.106, 3.13, 3.162, 3.163, 3.141, 3.105, 3.141, 3.12, 3.168, 3.137], "neighbours": {"Si": {"O": {"number": 3.144, "distance_angstrom": 1.64}, "N": {"number": 0.86, "distance_angstrom": 1.718}}, "Y": {"O": {"number": 5.576, "distance_angstrom": 2.373}, "N": {"number": 0.766, "distance_angstrom": 2.48}}}, "small_cells": {"asked": 6, "relaxed": 6, "with_hse06": 6, "whose_relaxation_ended_early": 0, "with_crystalline_order": 0}, "run_times": ["a learned potential's quench at 7 K/ps in LAMMPS, 4 melts to a run, 4 runs (398 atoms): 3,174 to 5,053 s each on 4 vCPUs (AMD EPYC).", "a learned potential's quench of 6 small cells in LAMMPS (77 atoms): 243 s on 4 vCPUs (AMD EPYC).", "r²SCAN relaxation, 6 runs (77 to 82 atoms): 48 to 93 s each on 16 vCPUs (Intel Xeon).", "r²SCAN single point, 6 runs (77 to 82 atoms): 7 to 13 s each on 16 vCPUs (Intel Xeon).", "HSE06 single point, 6 runs (77 to 82 atoms): 16 to 33 s each on 16 vCPUs (Intel Xeon)."]}